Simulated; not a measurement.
{"formula": "Cr2RhIr5", "space_group": "Amm2", "property": "magnetic ground state among collinear orders", "method": {"name": "r²SCAN", "program": "dft", "known_error": "On metals of V to Ni other than oxides and halides in our tests, it told rightly whether a magnet has a net moment or is an antiferromagnet in 82 of 96, made strong magnets' net moments 14% too large on average, and gave moments to 13 of 22 that have no magnetic order. Its competing phases and elements may have used any of our builds. Put on one zero, their energies agreed within 0.13 meV per atom in nine of ten, but about one magnetic run in fifty ended in another state."}, "notes": ["The moments are spins alone, and a site's is that within a sphere whose radius is about 0.4 of its atom's shortest bond.", "A label such as Cr1 counts that element's sites, in the structure's order.", "The values with spin–orbit coupling rest on a further run, with no atom moved and the spins started along c. All the others leave it out.", "The polarisation is averaged over about 0.1 eV.", "Moments that are too large can reverse the polarisation's sign, as they do in iron.", "r²SCAN puts the magnetic metals Cr, Fe and Co too low in energy beside many of their compounds, so one that has been made can seem unstable, most of all where that element is among its competing phases.", "In our tests r²SCAN made most magnetic metals' net moments too large, a few by over half. A weak moment can be several times too large, and even a large one may not be real."], "caution": "Some of these results are doubtful; see the notes after them.", "structure": {"cell": {"a": 4.309, "b": 5.412, "c": 9.354}, "sites": [["Cr", "2a", 0, 0, 0], ["Cr", "2b", 0.5, 0, 0.3332], ["Rh", "2a", 0, 0, 0.4986], ["Ir", "2b", 0.5, 0, 0.8344], ["Ir", "4d", 0, 0.2479, 0.2503], ["Ir", "4e", 0.5, 0.249, 0.0823]], "relaxed_in": "r²SCAN", "starting_structure": "a calculated one from the Open Quantum Materials Database"}, "values": {"magnetic_order": "ferromagnetic", "kind_of_order_is_decided_in_this_method": true, "net_moment_μB_per_formula_unit": 1.97, "magnetisation_T": 0.21, "site_moments_μB": {"Cr1": 1.97, "Cr2": 2.01, "Rh": -0.33, "Ir1": -0.33, "Ir2": -0.33, "Ir3": -0.34}, "spin_polarisation_at_fermi_level_percent": 34, "with_spin_orbit": {"sizes_of_spin_moments_μB": {"Cr": 2.03, "Rh": 0.32, "Ir": 0.33}, "net_spin_moment_μB_per_formula_unit": 2.09}, "without_it_on_the_same_k_points": {"sizes_of_spin_moments_μB": {"Cr": 2.01, "Rh": 0.32, "Ir": 0.33}, "net_spin_moment_μB_per_formula_unit": 2.05}, "list_of_orders": [{"order": "parallel spins", "energy_meV_per_magnetic_atom": 0}, {"order": "spins opposed in half of the Cr1–Cr2 pairs at 3.79 Å, all of the Cr1–Cr1 pairs at 4.31 Å and none of the Cr2–Cr2 pairs at 4.31 Å", "energy_meV_per_magnetic_atom": 6.7}, {"order": "spins opposed in half of the Cr1–Cr2 pairs at 3.79 Å, none of the Cr1–Cr1 pairs at 4.31 Å and all of the Cr2–Cr2 pairs at 4.31 Å", "energy_meV_per_magnetic_atom": 8.8}, {"order": "spins opposed in all of the Cr1–Cr2 pairs at 3.79 Å, none of the Cr1–Cr1 pairs at 4.31 Å and none of the Cr2–Cr2 pairs at 4.31 Å", "energy_meV_per_magnetic_atom": 38}]}, "ground_state": {"method": "r²SCAN", "program": "dft", "energy_above_hull_meV_per_atom": 38}, "notes_on_the_results": {"notes": ["By their coarse meshes of k-points, the list's energies can be several meV off.", "The opposed moments on Rh and Ir are too small to count in the order's name, and over 0.5 μB they would make it ferrimagnetic.", "This is the lowest state found from 18 collinear starts. The list's distances and energies, per Cr, are from rougher runs with fewer k-points, on the structure relaxed from parallel spins. With the two compared states relaxed and with the full k-points, the best other state lies 4.7 meV per Cr higher. The list leaves out further states, from +21 up."]}}